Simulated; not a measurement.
{"formula": "Mg3Se2S", "space_group": "Cc", "property": "point defect", "of": {"defect": "interstitial H"}, "method": {"name": "r²SCAN+rVV10 supercell at one k-point, searched from several starting structures in PBEsol, corrected for its size, and set against HSE06's band edges", "program": "VASP 6.6.1, with our DFT code for the band edges and the permittivity, and pydefect 0.10.1 for the correction", "known_error": "Hydrogen's levels were 0.07 eV from measured ones on average in eight semiconductors, though in wide gaps it came out deep where a shallow state is also seen; formation energies were 0.5 eV off for Schottky and Frenkel pairs, nearly all in halides, and a like calculation of neutral oxygen vacancies was 0.8 eV off."}, "notes": ["Charges from +1 to −1 were calculated, in a supercell of 48 atoms whose images lie 10.9 Å apart. There, at one mean-value k-point, away from Γ, VASP relaxed eleven defect structures with PBEsol, and then, with r²SCAN+rVV10, the best at each charge that the defect held. A relaxation stops, often at its first step in the second functional, once it is predicted to gain under 4 meV more in the first or 8 meV in the second, and that gain is counted. One that runs out of steps may have up to 50 meV left. The size correction (after Kumagai and Oba) uses a static permittivity of 6.5.", "H₂ is taken as no richer than at 1000 K and 1 bar, and all else is at 0 K. Steam and hydrogen's other gaseous compounds are counted only as solids at 0 K, so in a crystal that hydrogen reduces easily the true formation energy is higher.", "Only its likeliest places were calculated, so a lower one may have been missed. Only the nearest neighbours are listed, so longer bonds may be left out. HSE06 often makes so wide a gap too narrow, by a few tenths of an eV or, in the widest, by over 2 eV, so levels may lie further from one edge or both than is given, and one just inside the true gap may be missed. The edges' error also passes into the formation energies of charged states, and of those with a shallow or localised carrier.", "The remaining notes are on the crystal's structure and ground state.", "The gap in r²SCAN+rVV10 is typically 20 to 30% too narrow, by our tests."], "values": {"host_band_gap_eV": 3.85, "stable_charges": [1, -1], "transition_levels": [{"charges": "+1/-1", "above_valence_band_eV": 1.99, "below_conduction_band_eV": 1.86}], "formation_energy_with_fermi_level_at_valence_band_top_eV": {"+1": 0.18, "-1": 4.17}, "formation_energy_with_fermi_level_in_mid_gap_eV": 2.1, "growth_for_these_energies": {"favours_the_defect": "most", "chemical_potentials_from_elements_at_0_K_eV": {"H": -0.71}, "in_equilibrium_with": ["H₂ gas at 1000 K and 1 bar"]}}, "structure": {"cell": {"a": 7.143, "b": 12.379, "c": 7.138, "beta": 109.4}, "sites": [["Mg", "4a", 0, 0.0774, 0], ["Mg", "4a", 0.0032, 0.2436, 0.5133], ["Mg", "4a", 0.0176, 0.4162, 0.0138], ["Se", "4a", 0.3811, 0.0839, 0.1337], ["Se", "4a", 0.3824, 0.2525, 0.6336], ["S", "4a", 0.3818, 0.4186, 0.1342]], "relaxed_in": "r²SCAN+rVV10", "starting_structure": "a calculated one from the Alexandria database"}, "ground_state": {"method": "r²SCAN+rVV10", "program": "our DFT code", "energy_above_hull_meV_per_atom": 39, "magnetic_order": "none"}, "notes_on_the_results": {"notes": ["Aligned by the mean electrostatic potential, HSE06's valence-band top lies 0.36 eV below r²SCAN+rVV10's, and its conduction-band bottom 0.03 eV above r²SCAN+rVV10's, whose gap is 3.46 eV with the supercell's settings. Unless it is said below, a deep level stays put while those edges move, so its depth changes by that edge's shift.", "The level (+1/−1) takes more than one electron at once (negative U), and there the charge 0 lies 0.19 eV higher with its hole self-trapped (and its self-interaction taken out).", "At a charge of +1, it has 1 S at 1.37 Å. At a charge of −1, it has 4 Mg at 2.11 to 2.31 Å.", "The following capture's numbers are only for information, and aren't settled, since one of its two states is never stable. At a charge of 0 the defect can capture an electron from the conduction-band bottom, which frees 2.04 eV. The atoms then move, by 4.4 amu^½ Å in mass-weighted distance, and give 1.17 eV to phonons, so the emission peaks at 0.87 eV. Of that relaxation, 0.19 eV is the correction for the cell's size, mostly for the ions' polarisation beyond it. The motion and its forces are only those within the cell. By the forces that set off that motion, the phonons' mean energy is 52 meV, and so the Huang–Rhys factor is 23. That makes the band 0.58 eV wide at half its height in the cold, and 0.66 eV at 300 K. The two states' parabolas cross 0.16 eV up, which is the classical barrier to capture without light. Any error in HSE06's gap passes into these energies. This capture is at the level (0/−1), 1.81 eV above the valence-band top and 2.04 eV below the conduction-band bottom. That isn't among the levels above, since the state at a charge of 0 misses being stable by 0.19 eV where it comes nearest. In that state the hole traps itself. 42% of its orbital is on one H, with 26% on one Se nearby. The H's 4 bonds to Mg, of 2.11 to 2.31 Å, lengthen by between 0.04 and 0.61 Å. The H moves 0.48 Å relative to those neighbours. Of the atoms that hold it, one H and one Se close from 3.07 to 2.50 Å.", "With the Fermi level at the valence-band top, the formation energy is 2.36 eV at a charge of 0. By these runs that charge is never stable."]}, "run_times": {"this_property": ["Our DFT code, r²SCAN single point (12 atoms, 36 k-points): 11 s on 4 vCPUs (Intel Xeon Platinum 8488C).", "Our DFT code, r²SCAN single point (12 atoms, 135 k-points): 3 s on one H100 GPU.", "Our DFT code, r²SCAN single point with band energies, 3 runs (12 atoms): from 11 s (36 k-points, bands at 13 k-points) to 34 s (36 k-points, bands at 78 k-points) on 4 vCPUs, summing to 62 s.", "Our DFT code, HSE06 single point with band energies (12 atoms, 3×3×3 k-mesh, bands at 3 k-points): 65 s on 16 vCPUs (AMD EPYC).", "Our DFT code, r²SCAN DFPT Γ-point phonons, permittivity and Born charges with their ground state (12 atoms, 36 k-points, further k-points of its own for the field's response): 52 s on 16 vCPUs (AMD EPYC).", "pydefect, finite-size charge corrections, 19 runs: 2 to 3 s each on 4 vCPUs, summing to 52 s.", "Its runs, timed or not, include those on the perfect crystal, and any on an element, but not those behind its hull of competing phases."]}}